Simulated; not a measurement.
{"series": "on α-cristobalite SiO₂(101) with 4.9 single silanols per nm²: first InMe₃ binds at O–H and loses Me as CH₄; then H₂O replaces the grafted group's Me with OH, releasing CH₄ (twice); and in this step TiL₄ binds at the grafted group's O–H and loses L as HL", "what_changes": "the ligand L", "about": "These values are gathered from the members' own records, and the series may have further members that aren't given here. A pair of members is compared in the methods that have both. The methods disagree on it if two put it in opposite orders, each by more than any stated margin, and it's otherwise too close to tell if one is within that margin. Signs are counted likewise. A percentage is null where the mean size is within the margin. Agreement between methods doesn't show that they're right.", "quantities": [{"quantity": "the barrier from the lowest earlier minimum on the surface to the saddle, in eV", "methods_and_checks": ["Plane-wave PAW DFT on slabs in VASP 6.6.1, with no zero-point terms. A learned potential proposed the structures, r²SCAN+rVV10 converged them, and any other method is a single point on those. This sort of step missed our check against measurements. Against 4 measured apparent activation energies, of silanes with silica's OH and of water with Al–CH₃, with zero-point terms added, r²SCAN+rVV10 was off by 0.27 eV on average (31% of their mean size), and too low in 2. On the same structures the error was 0.26 eV (30%) in HSE06-D3(BJ), 0.28 eV (33%) in rev-vdW-DF2, 0.48 eV (56%) in RPBE. Of 5 differences over 0.3 eV between those cases, r²SCAN+rVV10 had the right sign in 3, and was off by 0.45 eV (55%) on average. One reference was measured in supercritical CO₂, and one is our slope through two measured rates. No barrier of a metal precursor, or on a nitride, was checked. As a rough test of energies, one molecule's ligand exchanges in r²SCAN+rVV10 released this share of a whole cycle's measured heat, which includes the film's condensation: 72% for Al₂O₃. These checks, and any counts of repeated searches, are from calculations in our DFT code, another code. On our DFT code's structures for 81 cases, VASP's barriers and energies differed from that code's by a mean 0.016 eV in r²SCAN+rVV10 (1.4% of their mean size), by 0.009 eV or less in HSE06-D3(BJ) and RPBE (under 1%), and by 0.031 eV in rev-vdW-DF2 (3%). In the 38 quickest of 64 cases that were repeated whole, r²SCAN+rVV10's values differed by a median 0.013 eV (1%). But three of those searches ended with another path or site, and had values up to fourfold, or 1.5 eV, apart. RPBE has no dispersion term, so can put a state that dispersion binds, as it does a large adsorbed molecule, far too high. The methods' agreement is therefore also counted without it."], "members": [{"member": "Cl", "note": "Its own record lists a doubt. A deeper minimum, in which a bond had already parted, isn't counted. It counts from a metastable hydroxide, unlike some other steps on grafted hydroxides, so a difference from those can be that of their forms.", "r²SCAN+rVV10": 1.08, "HSE06-D3(BJ)": 1.09, "rev-vdW-DF2": 0.96, "RPBE": 0.73}, {"member": "OMe (monomer)", "note": "Its own record lists a doubt. Its largest rise ends at a product far above its lowest. It counts from a metastable hydroxide, unlike some other steps on grafted hydroxides, so a difference from those can be that of their forms. In such a lowest product the bridging O usually keeps an H, and the graft can gain a further bond to the surface, which the value includes.", "r²SCAN+rVV10": 0.95, "HSE06-D3(BJ)": 1.01, "rev-vdW-DF2": 0.86, "RPBE": 0.84}], "agreement": {"margin": 0.03, "all methods but RPBE": {"on_each_member's_sign": {"agree": 2, "disagree": 0}, "on_each_pair's_order": {"agree": 1, "disagree": 0}}, "all methods": {"on_each_member's_sign": {"agree": 2, "disagree": 0}, "on_each_pair's_order": {"agree": 0, "disagree": 1}}, "HSE06-D3(BJ) against r²SCAN+rVV10": {"on_each_member's_sign": {"agree": 2, "disagree": 0}, "on_each_pair's_order": {"agree": 1, "disagree": 0}, "mean_difference": 0.035, "mean_absolute_difference_as_percent_of_the_mean_size": 3.4, "mean_absolute_difference_in_changes_between_members_as_percent_of_their_mean_size": 38.5}, "rev-vdW-DF2 against r²SCAN+rVV10": {"on_each_member's_sign": {"agree": 2, "disagree": 0}, "on_each_pair's_order": {"agree": 1, "disagree": 0}, "mean_difference": -0.105, "mean_absolute_difference_as_percent_of_the_mean_size": 10.3, "mean_absolute_difference_in_changes_between_members_as_percent_of_their_mean_size": 23.1}, "RPBE against r²SCAN+rVV10": {"on_each_member's_sign": {"agree": 2, "disagree": 0}, "on_each_pair's_order": {"agree": 0, "disagree": 1}, "mean_difference": -0.23, "mean_absolute_difference_as_percent_of_the_mean_size": 22.7, "mean_absolute_difference_in_changes_between_members_as_percent_of_their_mean_size": 184.6}}}, {"quantity": "the largest rise on the whole way from the reactants to the products, any desorption included, in eV", "methods_and_checks": ["Plane-wave PAW DFT on slabs in VASP 6.6.1, with no zero-point terms. A learned potential proposed the structures, r²SCAN+rVV10 converged them, and any other method is a single point on those. This sort of step missed our check against measurements. Against 4 measured apparent activation energies, of silanes with silica's OH and of water with Al–CH₃, with zero-point terms added, r²SCAN+rVV10 was off by 0.27 eV on average (31% of their mean size), and too low in 2. On the same structures the error was 0.26 eV (30%) in HSE06-D3(BJ), 0.28 eV (33%) in rev-vdW-DF2, 0.48 eV (56%) in RPBE. Of 5 differences over 0.3 eV between those cases, r²SCAN+rVV10 had the right sign in 3, and was off by 0.45 eV (55%) on average. One reference was measured in supercritical CO₂, and one is our slope through two measured rates. No barrier of a metal precursor, or on a nitride, was checked. As a rough test of energies, one molecule's ligand exchanges in r²SCAN+rVV10 released this share of a whole cycle's measured heat, which includes the film's condensation: 72% for Al₂O₃. These checks, and any counts of repeated searches, are from calculations in our DFT code, another code. On our DFT code's structures for 81 cases, VASP's barriers and energies differed from that code's by a mean 0.016 eV in r²SCAN+rVV10 (1.4% of their mean size), by 0.009 eV or less in HSE06-D3(BJ) and RPBE (under 1%), and by 0.031 eV in rev-vdW-DF2 (3%). In the 38 quickest of 64 cases that were repeated whole, r²SCAN+rVV10's values differed by a median 0.013 eV (1%). But three of those searches ended with another path or site, and had values up to fourfold, or 1.5 eV, apart. RPBE has no dispersion term, so can put a state that dispersion binds, as it does a large adsorbed molecule, far too high. The methods' agreement is therefore also counted without it."], "members": [{"member": "Cl", "note": "Its own record lists a doubt. A deeper minimum, in which a bond had already parted, isn't counted. It counts from a metastable hydroxide, unlike some other steps on grafted hydroxides, so a difference from those can be that of their forms.", "r²SCAN+rVV10": 1.08, "HSE06-D3(BJ)": 1.09, "rev-vdW-DF2": 0.96, "RPBE": 0.73}, {"member": "OMe (monomer)", "note": "Its own record lists a doubt. Its largest rise ends at a product far above its lowest. It counts from a metastable hydroxide, unlike some other steps on grafted hydroxides, so a difference from those can be that of their forms. In such a lowest product the bridging O usually keeps an H, and the graft can gain a further bond to the surface, which the value includes.", "r²SCAN+rVV10": 1.65, "HSE06-D3(BJ)": 1.53, "rev-vdW-DF2": 1.46, "RPBE": 0.84}], "agreement": {"margin": 0.03, "all methods but RPBE": {"on_each_member's_sign": {"agree": 2, "disagree": 0}, "on_each_pair's_order": {"agree": 1, "disagree": 0}}, "all methods": {"on_each_member's_sign": {"agree": 2, "disagree": 0}, "on_each_pair's_order": {"agree": 1, "disagree": 0}}, "HSE06-D3(BJ) against r²SCAN+rVV10": {"on_each_member's_sign": {"agree": 2, "disagree": 0}, "on_each_pair's_order": {"agree": 1, "disagree": 0}, "mean_difference": -0.055, "mean_absolute_difference_as_percent_of_the_mean_size": 4.8, "mean_absolute_difference_in_changes_between_members_as_percent_of_their_mean_size": 22.8}, "rev-vdW-DF2 against r²SCAN+rVV10": {"on_each_member's_sign": {"agree": 2, "disagree": 0}, "on_each_pair's_order": {"agree": 1, "disagree": 0}, "mean_difference": -0.155, "mean_absolute_difference_as_percent_of_the_mean_size": 11.4, "mean_absolute_difference_in_changes_between_members_as_percent_of_their_mean_size": 12.3}, "RPBE against r²SCAN+rVV10": {"on_each_member's_sign": {"agree": 2, "disagree": 0}, "on_each_pair's_order": {"agree": 1, "disagree": 0}, "mean_difference": -0.58, "mean_absolute_difference_as_percent_of_the_mean_size": 42.5, "mean_absolute_difference_in_changes_between_members_as_percent_of_their_mean_size": 80.7}}}, {"quantity": "the saddle's energy from the gas, in eV", "methods_and_checks": ["Plane-wave PAW DFT on slabs in VASP 6.6.1, with no zero-point terms. A learned potential proposed the structures, r²SCAN+rVV10 converged them, and any other method is a single point on those. This sort of step missed our check against measurements. Against 4 measured apparent activation energies, of silanes with silica's OH and of water with Al–CH₃, with zero-point terms added, r²SCAN+rVV10 was off by 0.27 eV on average (31% of their mean size), and too low in 2. On the same structures the error was 0.26 eV (30%) in HSE06-D3(BJ), 0.28 eV (33%) in rev-vdW-DF2, 0.48 eV (56%) in RPBE. Of 5 differences over 0.3 eV between those cases, r²SCAN+rVV10 had the right sign in 3, and was off by 0.45 eV (55%) on average. One reference was measured in supercritical CO₂, and one is our slope through two measured rates. No barrier of a metal precursor, or on a nitride, was checked. As a rough test of energies, one molecule's ligand exchanges in r²SCAN+rVV10 released this share of a whole cycle's measured heat, which includes the film's condensation: 72% for Al₂O₃. These checks, and any counts of repeated searches, are from calculations in our DFT code, another code. On our DFT code's structures for 81 cases, VASP's barriers and energies differed from that code's by a mean 0.016 eV in r²SCAN+rVV10 (1.4% of their mean size), by 0.009 eV or less in HSE06-D3(BJ) and RPBE (under 1%), and by 0.031 eV in rev-vdW-DF2 (3%). In the 38 quickest of 64 cases that were repeated whole, r²SCAN+rVV10's values differed by a median 0.013 eV (1%). But three of those searches ended with another path or site, and had values up to fourfold, or 1.5 eV, apart. RPBE has no dispersion term, so can put a state that dispersion binds, as it does a large adsorbed molecule, far too high. The methods' agreement is therefore also counted without it."], "members": [{"member": "Cl", "note": "Its own record lists a doubt. A deeper minimum, in which a bond had already parted, isn't counted. It counts from a metastable hydroxide, unlike some other steps on grafted hydroxides, so a difference from those can be that of their forms.", "r²SCAN+rVV10": -0.49, "HSE06-D3(BJ)": -0.51, "rev-vdW-DF2": -0.36, "RPBE": 0.3}, {"member": "OMe (monomer)", "note": "Its own record lists a doubt. Its largest rise ends at a product far above its lowest. It counts from a metastable hydroxide, unlike some other steps on grafted hydroxides, so a difference from those can be that of their forms. In such a lowest product the bridging O usually keeps an H, and the graft can gain a further bond to the surface, which the value includes.", "r²SCAN+rVV10": -1.17, "HSE06-D3(BJ)": -0.99, "rev-vdW-DF2": -0.95, "RPBE": 0.48}], "agreement": {"margin": 0.03, "all methods but RPBE": {"on_each_member's_sign": {"agree": 2, "disagree": 0}, "on_each_pair's_order": {"agree": 1, "disagree": 0}}, "all methods": {"on_each_member's_sign": {"agree": 0, "disagree": 2}, "on_each_pair's_order": {"agree": 0, "disagree": 1}}, "HSE06-D3(BJ) against r²SCAN+rVV10": {"on_each_member's_sign": {"agree": 2, "disagree": 0}, "on_each_pair's_order": {"agree": 1, "disagree": 0}, "mean_difference": 0.08, "mean_absolute_difference_as_percent_of_the_mean_size": 12.0, "mean_absolute_difference_in_changes_between_members_as_percent_of_their_mean_size": 29.4}, "rev-vdW-DF2 against r²SCAN+rVV10": {"on_each_member's_sign": {"agree": 2, "disagree": 0}, "on_each_pair's_order": {"agree": 1, "disagree": 0}, "mean_difference": 0.175, "mean_absolute_difference_as_percent_of_the_mean_size": 21.1, "mean_absolute_difference_in_changes_between_members_as_percent_of_their_mean_size": 13.2}, "RPBE against r²SCAN+rVV10": {"on_each_member's_sign": {"agree": 0, "disagree": 2}, "on_each_pair's_order": {"agree": 0, "disagree": 1}, "mean_difference": 1.22, "mean_absolute_difference_as_percent_of_the_mean_size": 147.0, "mean_absolute_difference_in_changes_between_members_as_percent_of_their_mean_size": 126.5}}}, {"quantity": "the adsorption energy, in eV", "methods_and_checks": ["Plane-wave PAW DFT on slabs in VASP 6.6.1, with no zero-point terms. A learned potential proposed the structures, r²SCAN+rVV10 converged them, and any other method is a single point on those. This sort of step missed our check against measurements. Against 4 measured apparent activation energies, of silanes with silica's OH and of water with Al–CH₃, with zero-point terms added, r²SCAN+rVV10 was off by 0.27 eV on average (31% of their mean size), and too low in 2. On the same structures the error was 0.26 eV (30%) in HSE06-D3(BJ), 0.28 eV (33%) in rev-vdW-DF2, 0.48 eV (56%) in RPBE. Of 5 differences over 0.3 eV between those cases, r²SCAN+rVV10 had the right sign in 3, and was off by 0.45 eV (55%) on average. One reference was measured in supercritical CO₂, and one is our slope through two measured rates. No barrier of a metal precursor, or on a nitride, was checked. As a rough test of energies, one molecule's ligand exchanges in r²SCAN+rVV10 released this share of a whole cycle's measured heat, which includes the film's condensation: 72% for Al₂O₃. These checks, and any counts of repeated searches, are from calculations in our DFT code, another code. On our DFT code's structures for 81 cases, VASP's barriers and energies differed from that code's by a mean 0.016 eV in r²SCAN+rVV10 (1.4% of their mean size), by 0.009 eV or less in HSE06-D3(BJ) and RPBE (under 1%), and by 0.031 eV in rev-vdW-DF2 (3%). In the 38 quickest of 64 cases that were repeated whole, r²SCAN+rVV10's values differed by a median 0.013 eV (1%). But three of those searches ended with another path or site, and had values up to fourfold, or 1.5 eV, apart. RPBE has no dispersion term, so can put a state that dispersion binds, as it does a large adsorbed molecule, far too high. The methods' agreement is therefore also counted without it."], "members": [{"member": "Cl", "note": "Its own record lists a doubt. A deeper minimum, in which a bond had already parted, isn't counted. It counts from a metastable hydroxide, unlike some other steps on grafted hydroxides, so a difference from those can be that of their forms.", "r²SCAN+rVV10": -1.56, "HSE06-D3(BJ)": -1.6, "rev-vdW-DF2": -1.32, "RPBE": -0.44}, {"member": "OMe (monomer)", "note": "Its own record lists a doubt. Its largest rise ends at a product far above its lowest. It counts from a metastable hydroxide, unlike some other steps on grafted hydroxides, so a difference from those can be that of their forms. In such a lowest product the bridging O usually keeps an H, and the graft can gain a further bond to the surface, which the value includes.", "r²SCAN+rVV10": -2.12, "HSE06-D3(BJ)": -2.0, "rev-vdW-DF2": -1.81, "RPBE": -0.37}], "agreement": {"margin": 0.03, "all methods but RPBE": {"on_each_member's_sign": {"agree": 2, "disagree": 0}, "on_each_pair's_order": {"agree": 1, "disagree": 0}}, "all methods": {"on_each_member's_sign": {"agree": 2, "disagree": 0}, "on_each_pair's_order": {"agree": 0, "disagree": 1}}, "HSE06-D3(BJ) against r²SCAN+rVV10": {"on_each_member's_sign": {"agree": 2, "disagree": 0}, "on_each_pair's_order": {"agree": 1, "disagree": 0}, "mean_difference": 0.04, "mean_absolute_difference_as_percent_of_the_mean_size": 4.3, "mean_absolute_difference_in_changes_between_members_as_percent_of_their_mean_size": 28.6}, "rev-vdW-DF2 against r²SCAN+rVV10": {"on_each_member's_sign": {"agree": 2, "disagree": 0}, "on_each_pair's_order": {"agree": 1, "disagree": 0}, "mean_difference": 0.275, "mean_absolute_difference_as_percent_of_the_mean_size": 14.9, "mean_absolute_difference_in_changes_between_members_as_percent_of_their_mean_size": 12.5}, "RPBE against r²SCAN+rVV10": {"on_each_member's_sign": {"agree": 2, "disagree": 0}, "on_each_pair's_order": {"agree": 0, "disagree": 1}, "mean_difference": 1.44, "mean_absolute_difference_as_percent_of_the_mean_size": 78.0, "mean_absolute_difference_in_changes_between_members_as_percent_of_their_mean_size": 112.5}}}, {"quantity": "the reaction energy, in eV", "methods_and_checks": ["Plane-wave PAW DFT on slabs in VASP 6.6.1, with no zero-point terms. A learned potential proposed the structures, r²SCAN+rVV10 converged them, and any other method is a single point on those. This sort of step missed our check against measurements. Against 4 measured apparent activation energies, of silanes with silica's OH and of water with Al–CH₃, with zero-point terms added, r²SCAN+rVV10 was off by 0.27 eV on average (31% of their mean size), and too low in 2. On the same structures the error was 0.26 eV (30%) in HSE06-D3(BJ), 0.28 eV (33%) in rev-vdW-DF2, 0.48 eV (56%) in RPBE. Of 5 differences over 0.3 eV between those cases, r²SCAN+rVV10 had the right sign in 3, and was off by 0.45 eV (55%) on average. One reference was measured in supercritical CO₂, and one is our slope through two measured rates. No barrier of a metal precursor, or on a nitride, was checked. As a rough test of energies, one molecule's ligand exchanges in r²SCAN+rVV10 released this share of a whole cycle's measured heat, which includes the film's condensation: 72% for Al₂O₃. These checks, and any counts of repeated searches, are from calculations in our DFT code, another code. On our DFT code's structures for 81 cases, VASP's barriers and energies differed from that code's by a mean 0.016 eV in r²SCAN+rVV10 (1.4% of their mean size), by 0.009 eV or less in HSE06-D3(BJ) and RPBE (under 1%), and by 0.031 eV in rev-vdW-DF2 (3%). In the 38 quickest of 64 cases that were repeated whole, r²SCAN+rVV10's values differed by a median 0.013 eV (1%). But three of those searches ended with another path or site, and had values up to fourfold, or 1.5 eV, apart. RPBE has no dispersion term, so can put a state that dispersion binds, as it does a large adsorbed molecule, far too high. The methods' agreement is therefore also counted without it."], "members": [{"member": "Cl", "note": "Its own record lists a doubt. A deeper minimum, in which a bond had already parted, isn't counted. It counts from a metastable hydroxide, unlike some other steps on grafted hydroxides, so a difference from those can be that of their forms.", "r²SCAN+rVV10": -0.52, "HSE06-D3(BJ)": -0.68, "rev-vdW-DF2": -0.43, "RPBE": -0.26}, {"member": "OMe (monomer)", "note": "Its own record lists a doubt. In RPBE another of its products lies lower. Its largest rise ends at a product far above its lowest. It counts from a metastable hydroxide, unlike some other steps on grafted hydroxides, so a difference from those can be that of their forms. In such a lowest product the bridging O usually keeps an H, and the graft can gain a further bond to the surface, which the value includes.", "r²SCAN+rVV10": -1.18, "HSE06-D3(BJ)": -0.97, "rev-vdW-DF2": -0.87, "RPBE": 0.44}], "agreement": {"margin": 0.03, "all methods but RPBE": {"on_each_member's_sign": {"agree": 2, "disagree": 0}, "on_each_pair's_order": {"agree": 1, "disagree": 0}}, "all methods": {"on_each_member's_sign": {"agree": 1, "disagree": 1}, "on_each_pair's_order": {"agree": 0, "disagree": 1}}, "HSE06-D3(BJ) against r²SCAN+rVV10": {"on_each_member's_sign": {"agree": 2, "disagree": 0}, "on_each_pair's_order": {"agree": 1, "disagree": 0}, "mean_difference": 0.025, "mean_absolute_difference_as_percent_of_the_mean_size": 21.8, "mean_absolute_difference_in_changes_between_members_as_percent_of_their_mean_size": 56.1}, "rev-vdW-DF2 against r²SCAN+rVV10": {"on_each_member's_sign": {"agree": 2, "disagree": 0}, "on_each_pair's_order": {"agree": 1, "disagree": 0}, "mean_difference": 0.2, "mean_absolute_difference_as_percent_of_the_mean_size": 23.5, "mean_absolute_difference_in_changes_between_members_as_percent_of_their_mean_size": 33.3}, "RPBE against r²SCAN+rVV10": {"on_each_member's_sign": {"agree": 1, "disagree": 1}, "on_each_pair's_order": {"agree": 0, "disagree": 1}, "mean_difference": 0.94, "mean_absolute_difference_as_percent_of_the_mean_size": 110.6, "mean_absolute_difference_in_changes_between_members_as_percent_of_their_mean_size": 206.1}}}]}